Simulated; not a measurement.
{"material": "amorphous Nd₀.₆Sc₀.₄O₁.₅ on GaN", "family": "amorphous insulators on GaN and silicon carbide", "design": {"channel": "GaN", "host": "Nd", "guest": "Sc", "share": 0.4, "nitrogen": 0}, "what": "one periodic stack of amorphous Nd₀.₆Sc₀.₄O₁.₅ and GaN(0001), with two interfaces", "formula": "Ga120Nd24Sc16H18N120O69", "method": "Quenched from the melt with the learned potential PET-MAD, and partly relaxed in r²SCAN (our DFT code) with the channel's inner planes held. The barriers use this stack's line-up, HSE06 edges for the channel, and dielectric-dependent PBE0 edges for the vibrating glass. The channel is two mirrored halves, whose backs are capped with hydrogen and face each other across a gap.", "check_against_measurements": {"summary": "Barriers for holes were compared with 18 photoemission values from three groups, mostly of simple oxides on GaN. A change of insulator within one group's values was 0.63 eV off, against 1.03 eV for predicting no change, but among the metal oxides alone it was hardly better than predicting no change. Barriers for electrons failed the same check (1.6 eV off, no better than no change), and oxynitrides, the interface's own dipole and the other properties are unchecked.", "properties": {"barrier for holes": {"bar": "missed, with an error in a change of 0.63 eV, where 0.5 was allowed and predicting no change gives 1.03", "least_change_taken_as_resolved": "0.65 eV"}}, "failed": {"barrier for electrons": "an error in a change of 1.63 eV, against a bar of 0.50 and 1.60 for predicting no change"}}, "known_limit": "Against 12 measured cases on GaN and SiC, ten of this method's conduction edges were within about 0.8 eV, as often high as low. MgO's was about 3 eV too low, and that of an oxide of Al and Ti 1.5 eV too high. So a change in the barrier for electrons between insulators was no better than predicting none. Where our DFT code holds a lanthanide's 4f shell in the core, it uses pslibrary's PAW files with an added f projector. That projector was set by agreement with VASP, so a repeat in VASP isn't wholly independent.", "caveats": ["The learned potential treated Nd as La. DFT has Nd with its 4f shell in the core, so the edges leave out any 4f levels.", "By our own rule, a cell is partly crystallised if its cations' strongest Bragg peak is over half a perfect crystal's. Glassy ones have 0.15 to 0.4 of it, and some lie between.", "The hybrid's gaps of these glasses can miss those of real films by about 2 eV either way. Silica's is 9.9 eV against a measured 8.9 (Afanas'ev and Stesmans, 2000), and MgO's barriers on GaN are 2.3 eV for holes and 0.1 for electrons, against a measured 1.2 and 2.8 (Supardan and colleagues, 2019)."], "quench_ps": 13.8, "partly_crystallised": false, "strongest_bragg_peak_of_the_cations": 0.46, "barriers_ev": {"electrons": 2.376, "holes": -0.218}, "r2scan_gap_at_one_k_point_ev": 1.723, "largest_force_left_ev_angstrom": 0.064, "structure_from_learned_potential": {"lattice_angstrom": [[9.567, 5.524, 0.0], [-9.567, 5.524, 0.0], [0.0, 0.0, 47.266]], "sites_fractional": [["Ga", 0.0019, 0.4993, 0.5929], ["Ga", 0.1663, 0.8401, 0.5948], ["Ga", 0.9969, 0.9992, 0.5963], ["Ga", 0.1675, 0.3346, 0.5866], ["Ga", 0.3308, 0.6813, 0.594], ["Ga", 0.3462, 0.1729, 0.5958], ["Ga", 0.495, 0.5026, 0.5939], ["Ga", 0.6685, 0.8324, 0.5949], ["Ga", 0.5025, 0.9992, 0.5836], ["Ga", 0.6739, 0.3326, 0.5934], ["Ga", 0.8251, 0.6608, 0.5953], ["Ga", 0.8289, 0.1575, 0.5939], ["N", 0.1627, 0.6716, 0.5799], ["N", 0.3352, 0.0029, 0.5799], ["N", 0.173, 0.1674, 0.5821], ["N", 0.3292, 0.5086, 0.5801], ["N", 0.5038, 0.8328, 0.5784], ["N", 0.5062, 0.3383, 0.5807], ["N", 0.6631, 0.6649, 0.5802], ["N", 0.8336, 0.9967, 0.5798], ["N", 0.6693, 0.1665, 0.5782], ["N", 0.8361, 0.5003, 0.5798], ["N", 0.9954, 0.8326, 0.5816], ["N", 0.9966, 0.3281, 0.5798], ["Ga", 0.166, 0.6675, 0.5387], ["Ga", 0.3309, 1.0, 0.5377], ["Ga", 0.1669, 0.1642, 0.5388], ["Ga", 0.3348, 0.5029, 0.538], ["Ga", 0.5011, 0.8308, 0.5372], ["Ga", 0.5011, 0.3342, 0.5392], ["Ga", 0.6671, 0.6667, 0.5391], ["Ga", 0.8333, 0.9989, 0.5389], ["Ga", 0.6693, 0.1692, 0.537], ["Ga", 0.8337, 0.501, 0.5388], ["Ga", 0.9983, 0.8325, 0.5397], ["Ga", 0.998, 0.3328, 0.5378], ["N", 0.0, 0.5, 0.5251], ["N", 0.1667, 0.8333, 0.5251], ["N", 0.0, 0.0, 0.5251], ["N", 0.1667, 0.3333, 0.5251], ["N", 0.3333, 0.6667, 0.5251], ["N", 0.3333, 0.1667, 0.5251], ["N", 0.5, 0.5, 0.5251], ["N", 0.6667, 0.8333, 0.5251], ["N", 0.5, 0.0, 0.5251], ["N", 0.6667, 0.3333, 0.5251], ["N", 0.8333, 0.6667, 0.5251], ["N", 0.8333, 0.1667, 0.5251], ["Ga", 0.0, 0.5, 0.4837], ["Ga", 0.1667, 0.8333, 0.4837], ["Ga", 0.0, 0.0, 0.4837], ["Ga", 0.1667, 0.3333, 0.4837], ["Ga", 0.3333, 0.6667, 0.4837], ["Ga", 0.3333, 0.1667, 0.4837], ["Ga", 0.5, 0.5, 0.4837], ["Ga", 0.6667, 0.8333, 0.4837], ["Ga", 0.5, 0.0, 0.4837], ["Ga", 0.6667, 0.3333, 0.4837], ["Ga", 0.8333, 0.6667, 0.4837], ["Ga", 0.8333, 0.1667, 0.4837], ["N", 0.1667, 0.6667, 0.4702], ["N", 0.3333, 1.0, 0.4702], ["N", 0.1667, 0.1667, 0.4702], ["N", 0.3333, 0.5, 0.4702], ["N", 0.5, 0.8333, 0.4702], ["N", 0.5, 0.3333, 0.4702], ["N", 0.6667, 0.6667, 0.4702], ["N", 0.8333, 1.0, 0.4702], ["N", 0.6667, 0.1667, 0.4702], ["N", 0.8333, 0.5, 0.4702], ["N", 0.0, 0.8333, 0.4702], ["N", 1.0, 0.3333, 0.4702], ["Ga", 0.1667, 0.6667, 0.4288], ["Ga", 0.3333, 1.0, 0.4288], ["Ga", 0.1667, 0.1667, 0.4288], ["Ga", 0.3333, 0.5, 0.4288], ["Ga", 0.5, 0.8333, 0.4288], ["Ga", 0.5, 0.3333, 0.4288], ["Ga", 0.6667, 0.6667, 0.4288], ["Ga", 0.8333, 1.0, 0.4288], ["Ga", 0.6667, 0.1667, 0.4288], ["Ga", 0.8333, 0.5, 0.4288], ["Ga", 0.0, 0.8333, 0.4288], ["Ga", 1.0, 0.3333, 0.4288], ["N", 0.0, 0.5, 0.4152], ["N", 0.1667, 0.8333, 0.4152], ["N", 0.0, 0.0, 0.4152], ["N", 0.1667, 0.3333, 0.4152], ["N", 0.3333, 0.6667, 0.4152], ["N", 0.3333, 0.1667, 0.4152], ["N", 0.5, 0.5, 0.4152], ["N", 0.6667, 0.8333, 0.4152], ["N", 0.5, 0.0, 0.4152], ["N", 0.6667, 0.3333, 0.4152], ["N", 0.8333, 0.6667, 0.4152], ["N", 0.8333, 0.1667, 0.4152], ["Ga", 0.0, 0.5, 0.3738], ["Ga", 0.1667, 0.8333, 0.3738], ["Ga", 0.0, 0.0, 0.3738], ["Ga", 0.1667, 0.3333, 0.3738], ["Ga", 0.3333, 0.6667, 0.3738], ["Ga", 0.3333, 0.1667, 0.3738], ["Ga", 0.5, 0.5, 0.3738], ["Ga", 0.6667, 0.8333, 0.3738], ["Ga", 0.5, 0.0, 0.3738], ["Ga", 0.6667, 0.3333, 0.3738], ["Ga", 0.8333, 0.6667, 0.3738], ["Ga", 0.8333, 0.1667, 0.3738], ["N", 0.1667, 0.6667, 0.3603], ["N", 0.3333, 1.0, 0.3603], ["N", 0.1667, 0.1667, 0.3603], ["N", 0.3333, 0.5, 0.3603], ["N", 0.5, 0.8333, 0.3603], ["N", 0.5, 0.3333, 0.3603], ["N", 0.6667, 0.6667, 0.3603], ["N", 0.8333, 1.0, 0.3603], ["N", 0.6667, 0.1667, 0.3603], ["N", 0.8333, 0.5, 0.3603], ["N", 0.0, 0.8333, 0.3603], ["N", 1.0, 0.3333, 0.3603], ["H", 0.3333, 1.0, 0.3387], ["H", 0.1667, 0.1667, 0.3387], ["H", 0.3333, 0.5, 0.3387], ["H", 0.5, 0.8333, 0.3387], ["H", 0.6667, 0.6667, 0.3387], ["H", 0.6667, 0.1667, 0.3387], ["H", 0.8333, 0.5, 0.3387], ["H", 0.0, 0.8333, 0.3387], ["H", 1.0, 0.3333, 0.3387], ["Ga", 0.0031, 0.5017, 0.0003], ["Ga", 0.1676, 0.833, 0.0071], ["Ga", 0.0009, 0.0033, 0.9966], ["Ga", 0.1694, 0.335, 0.9973], ["Ga", 0.3343, 0.6721, 0.001], ["Ga", 0.3324, 0.1657, 0.9991], ["Ga", 0.5015, 0.5005, 0.0071], ["Ga", 0.6631, 0.8285, 0.9989], ["Ga", 0.5043, 0.995, 0.9999], ["Ga", 0.6704, 0.3344, 0.9992], ["Ga", 0.8357, 0.6638, 0.9964], ["Ga", 0.8335, 0.1657, 0.0072], ["N", 0.1665, 0.6667, 0.0156], ["N", 0.3375, 0.0005, 0.0132], ["N", 0.1662, 0.1677, 0.0123], ["N", 0.3333, 0.5014, 0.0133], ["N", 0.5028, 0.8317, 0.015], ["N", 0.5007, 0.3315, 0.0133], ["N", 0.6719, 0.6661, 0.0133], ["N", 0.8322, 0.9963, 0.0128], ["N", 0.6662, 0.1664, 0.0142], ["N", 0.8355, 0.5011, 0.0132], ["N", 0.9992, 0.8351, 0.0119], ["N", 0.0031, 0.3327, 0.0134], ["Ga", 0.1666, 0.6656, 0.0565], ["Ga", 0.3354, 0.0015, 0.0555], ["Ga", 0.1662, 0.1668, 0.054], ["Ga", 0.3317, 0.4999, 0.0555], ["Ga", 0.5007, 0.8333, 0.0554], ["Ga", 0.5002, 0.3316, 0.0555], ["Ga", 0.6693, 0.6683, 0.0553], ["Ga", 0.8333, 0.9978, 0.0552], ["Ga", 0.6654, 0.1667, 0.0558], ["Ga", 0.8336, 0.5007, 0.0544], ["Ga", 0.9979, 0.8335, 0.0548], ["Ga", 0.0022, 0.3348, 0.0555], ["N", 0.0, 0.5, 0.0685], ["N", 0.1667, 0.8333, 0.0685], ["N", 0.0, 0.0, 0.0685], ["N", 0.1667, 0.3333, 0.0685], ["N", 0.3333, 0.6667, 0.0685], ["N", 0.3333, 0.1667, 0.0685], ["N", 0.5, 0.5, 0.0685], ["N", 0.6667, 0.8333, 0.0685], ["N", 0.5, 0.0, 0.0685], ["N", 0.6667, 0.3333, 0.0685], ["N", 0.8333, 0.6667, 0.0685], ["N", 0.8333, 0.1667, 0.0685], ["Ga", 0.0, 0.5, 0.1099], ["Ga", 0.1667, 0.8333, 0.1099], ["Ga", 0.0, 0.0, 0.1099], ["Ga", 0.1667, 0.3333, 0.1099], ["Ga", 0.3333, 0.6667, 0.1099], ["Ga", 0.3333, 0.1667, 0.1099], ["Ga", 0.5, 0.5, 0.1099], ["Ga", 0.6667, 0.8333, 0.1099], ["Ga", 0.5, 0.0, 0.1099], ["Ga", 0.6667, 0.3333, 0.1099], ["Ga", 0.8333, 0.6667, 0.1099], ["Ga", 0.8333, 0.1667, 0.1099], ["N", 0.1667, 0.6667, 0.1234], ["N", 0.3333, 1.0, 0.1234], ["N", 0.1667, 0.1667, 0.1234], ["N", 0.3333, 0.5, 0.1234], ["N", 0.5, 0.8333, 0.1234], ["N", 0.5, 0.3333, 0.1234], ["N", 0.6667, 0.6667, 0.1234], ["N", 0.8333, 1.0, 0.1234], ["N", 0.6667, 0.1667, 0.1234], ["N", 0.8333, 0.5, 0.1234], ["N", 0.0, 0.8333, 0.1234], ["N", 1.0, 0.3333, 0.1234], ["Ga", 0.1667, 0.6667, 0.1648], ["Ga", 0.3333, 1.0, 0.1648], ["Ga", 0.1667, 0.1667, 0.1648], ["Ga", 0.3333, 0.5, 0.1648], ["Ga", 0.5, 0.8333, 0.1648], ["Ga", 0.5, 0.3333, 0.1648], ["Ga", 0.6667, 0.6667, 0.1648], ["Ga", 0.8333, 1.0, 0.1648], ["Ga", 0.6667, 0.1667, 0.1648], ["Ga", 0.8333, 0.5, 0.1648], ["Ga", 0.0, 0.8333, 0.1648], ["Ga", 1.0, 0.3333, 0.1648], ["N", 0.0, 0.5, 0.1784], ["N", 0.1667, 0.8333, 0.1784], ["N", 0.0, 0.0, 0.1784], ["N", 0.1667, 0.3333, 0.1784], ["N", 0.3333, 0.6667, 0.1784], ["N", 0.3333, 0.1667, 0.1784], ["N", 0.5, 0.5, 0.1784], ["N", 0.6667, 0.8333, 0.1784], ["N", 0.5, 0.0, 0.1784], ["N", 0.6667, 0.3333, 0.1784], ["N", 0.8333, 0.6667, 0.1784], ["N", 0.8333, 0.1667, 0.1784], ["Ga", 0.0, 0.5, 0.2198], ["Ga", 0.1667, 0.8333, 0.2198], ["Ga", 0.0, 0.0, 0.2198], ["Ga", 0.1667, 0.3333, 0.2198], ["Ga", 0.3333, 0.6667, 0.2198], ["Ga", 0.3333, 0.1667, 0.2198], ["Ga", 0.5, 0.5, 0.2198], ["Ga", 0.6667, 0.8333, 0.2198], ["Ga", 0.5, 0.0, 0.2198], ["Ga", 0.6667, 0.3333, 0.2198], ["Ga", 0.8333, 0.6667, 0.2198], ["Ga", 0.8333, 0.1667, 0.2198], ["N", 0.1667, 0.6667, 0.2333], ["N", 0.3333, 1.0, 0.2333], ["N", 0.1667, 0.1667, 0.2333], ["N", 0.3333, 0.5, 0.2333], ["N", 0.5, 0.8333, 0.2333], ["N", 0.5, 0.3333, 0.2333], ["N", 0.6667, 0.6667, 0.2333], ["N", 0.8333, 1.0, 0.2333], ["N", 0.6667, 0.1667, 0.2333], ["N", 0.8333, 0.5, 0.2333], ["N", 0.0, 0.8333, 0.2333], ["N", 1.0, 0.3333, 0.2333], ["H", 0.3333, 1.0, 0.2549], ["H", 0.1667, 0.1667, 0.2549], ["H", 0.3333, 0.5, 0.2549], ["H", 0.5, 0.8333, 0.2549], ["H", 0.6667, 0.6667, 0.2549], ["H", 0.6667, 0.1667, 0.2549], ["H", 0.8333, 0.5, 0.2549], ["H", 0.0, 0.8333, 0.2549], ["H", 1.0, 0.3333, 0.2549], ["O", 0.9695, 0.0605, 0.7772], ["O", 0.8416, 0.7758, 0.7459], ["Nd", 0.408, 0.9758, 0.6555], ["O", 0.7058, 0.9536, 0.796], ["Sc", 0.7622, 0.8967, 0.7586], ["O", 0.5485, 0.4698, 0.8522], ["O", 0.6759, 0.324, 0.9612], ["O", 0.0151, 0.9944, 0.6984], ["O", 0.9917, 0.7084, 0.702], ["O", 0.0837, 0.9636, 0.8993], ["O", 0.0972, 0.2202, 0.8866], ["Nd", 0.4558, 0.6729, 0.6592], ["O", 0.6477, 0.8775, 0.9066], ["O", 0.8632, 0.1074, 0.8541], ["Sc", 0.4961, 0.8144, 0.9374], ["Sc", 0.4681, 0.5213, 0.7749], ["O", 0.7791, 0.0131, 0.7266], ["Sc", 0.1289, 0.0181, 0.7939], ["O", 0.0177, 0.4875, 0.6315], ["Nd", 0.2582, 0.9603, 0.871], ["O", 0.8022, 0.6252, 0.6337], ["O", 0.4024, 0.3402, 0.7978], ["Nd", 0.7428, 0.5851, 0.715], ["O", 0.7709, 0.5284, 0.8898], ["O", 0.5648, 0.2781, 0.6987], ["O", 0.6962, 0.3119, 0.6313], ["Nd", 0.4298, 0.8339, 0.7334], ["O", 0.6556, 0.8239, 0.6332], ["O", 0.6494, 0.6166, 0.7973], ["Nd", 0.6427, 0.0293, 0.8749], ["O", 0.5143, 0.8314, 0.8444], ["Nd", 0.5528, 0.0874, 0.7981], ["Sc", 0.6006, 0.4049, 0.8132], ["Nd", 0.042, 0.1719, 0.7312], ["O", 0.118, 0.7446, 0.8518], ["O", 0.4228, 0.9498, 0.9007], ["Sc", 0.8489, 0.3936, 0.7818], ["Nd", 0.7309, 0.2036, 0.7164], ["O", 0.3238, 0.6953, 0.9636], ["Sc", 0.5946, 0.3388, 0.8762], ["O", 0.8541, 0.4433, 0.6845], ["Nd", 0.4988, 0.6521, 0.8742], ["O", 0.6265, 0.3049, 0.778], ["O", 0.5646, 0.235, 0.8399], ["Nd", 0.0455, 0.3784, 0.8663], ["O", 0.5255, 0.9862, 0.962], ["O", 0.2982, 0.0036, 0.8075], ["O", 0.0307, 0.5111, 0.9628], ["Nd", 0.0038, 0.6718, 0.6552], ["O", 0.1758, 0.8776, 0.6331], ["O", 0.1876, 0.3577, 0.9587], ["O", 0.1926, 0.7798, 0.7441], ["Sc", 0.1733, 0.4317, 0.7885], ["Nd", 0.1938, 0.7583, 0.8026], ["Nd", 0.8807, 0.6755, 0.8528], ["O", 0.9893, 0.0104, 0.9581], ["O", 0.4172, 0.8494, 0.7856], ["Nd", 0.4998, 0.1399, 0.9334], ["O", 0.2501, 0.4119, 0.7516], ["O", 0.2793, 0.4794, 0.8619], ["O", 0.5512, 0.7334, 0.7571], ["Sc", 0.5258, 0.7762, 0.8037], ["O", 0.1094, 0.0516, 0.8379], ["O", 0.094, 0.2937, 0.819], ["Nd", 0.298, 0.3012, 0.8442], ["O", 0.8085, 0.1399, 0.6319], ["Sc", 0.1992, 0.528, 0.9385], ["O", 0.9084, 0.216, 0.6843], ["Nd", 0.8562, 0.4724, 0.9302], ["O", 0.9943, 0.0195, 0.6345], ["O", 0.2623, 0.2842, 0.7], ["O", 0.0071, 0.8131, 0.7989], ["Sc", 0.371, 0.4744, 0.7147], ["Nd", 0.1837, 0.1096, 0.6646], ["Sc", 0.8691, 0.323, 0.6529], ["O", 0.8196, 0.8229, 0.8732], ["O", 0.5183, 0.4578, 0.7395], ["Nd", 0.4268, 0.213, 0.7397], ["O", 0.8406, 0.664, 0.9577], ["Nd", 0.8262, 0.8289, 0.9286], ["O", 0.8039, 0.2329, 0.8064], ["Sc", 0.8917, 0.1205, 0.8111], ["O", 0.9204, 0.3182, 0.746], ["O", 0.0693, 0.5304, 0.7831], ["Sc", 0.9798, 0.0238, 0.8691], ["Sc", 0.1117, 0.8929, 0.7219], ["O", 0.1861, 0.058, 0.7506], ["O", 0.301, 0.6098, 0.7038], ["O", 0.6465, 0.8006, 0.961], ["Nd", 0.0596, 0.5536, 0.7272], ["O", 0.3462, 0.7565, 0.6297], ["O", 0.5393, 0.9145, 0.6829], ["Sc", 0.8384, 0.6653, 0.7806], ["O", 0.0534, 0.4779, 0.9078], ["O", 0.5277, 0.0689, 0.7447], ["Nd", 0.81, 0.9856, 0.6676], ["O", 0.2695, 0.9786, 0.6921], ["O", 0.3849, 0.176, 0.6342], ["Nd", 0.184, 0.1779, 0.928], ["O", 0.8218, 0.5193, 0.8124], ["O", 0.356, 0.577, 0.8023], ["O", 0.3859, 0.628, 0.9157], ["O", 0.4517, 0.4858, 0.6314], ["O", 0.3961, 0.2218, 0.8929], ["O", 0.3316, 0.1579, 0.9609], ["Nd", 0.5792, 0.4004, 0.6564], ["O", 0.8539, 0.5362, 0.7516], ["O", 0.553, 0.5697, 0.688], ["O", 0.6866, 0.245, 0.8995]]}, "structure_after_r2scan": {"lattice_angstrom": [[9.567, 5.524, 0.0], [-9.567, 5.524, 0.0], [0.0, 0.0, 47.266]], "sites_fractional": [["Ga", 0.002, 0.503, 0.594], ["Ga", 0.1637, 0.8376, 0.5956], ["Ga", 0.9972, 0.0023, 0.5975], ["Ga", 0.1681, 0.3367, 0.5875], ["Ga", 0.3322, 0.6831, 0.5946], ["Ga", 0.3445, 0.1737, 0.5968], ["Ga", 0.4939, 0.5059, 0.5948], ["Ga", 0.6706, 0.8358, 0.5961], ["Ga", 0.5026, 0.999, 0.5853], ["Ga", 0.6728, 0.3345, 0.595], ["Ga", 0.8233, 0.6612, 0.596], ["Ga", 0.8312, 0.1614, 0.5948], ["N", 0.1637, 0.6724, 0.58], ["N", 0.3347, 0.0033, 0.5808], ["N", 0.1729, 0.169, 0.582], ["N", 0.3291, 0.5103, 0.58], ["N", 0.5056, 0.8343, 0.5786], ["N", 0.5049, 0.3398, 0.5815], ["N", 0.663, 0.6674, 0.5806], ["N", 0.8348, 0.0002, 0.5802], ["N", 0.6687, 0.1682, 0.5792], ["N", 0.8349, 0.501, 0.5802], ["N", 0.9944, 0.8342, 0.5821], ["N", 0.9981, 0.3324, 0.5803], ["Ga", 0.1661, 0.6675, 0.5392], ["Ga", 0.3311, 0.0001, 0.5385], ["Ga", 0.167, 0.1645, 0.5393], ["Ga", 0.3346, 0.503, 0.5384], ["Ga", 0.5015, 0.8313, 0.5378], ["Ga", 0.5012, 0.3346, 0.54], ["Ga", 0.667, 0.6672, 0.5396], ["Ga", 0.8334, 0.9992, 0.5396], ["Ga", 0.669, 0.1692, 0.538], ["Ga", 0.8335, 0.501, 0.5393], ["Ga", 0.9979, 0.8328, 0.5404], ["Ga", 0.9982, 0.3334, 0.5385], ["N", 0.0, 0.5, 0.5251], ["N", 0.1667, 0.8333, 0.5251], ["N", 0.0, 0.0, 0.5251], ["N", 0.1667, 0.3333, 0.5251], ["N", 0.3333, 0.6667, 0.5251], ["N", 0.3333, 0.1667, 0.5251], ["N", 0.5, 0.5, 0.5251], ["N", 0.6667, 0.8333, 0.5251], ["N", 0.5, 0.0, 0.5251], ["N", 0.6667, 0.3333, 0.5251], ["N", 0.8333, 0.6667, 0.5251], ["N", 0.8333, 0.1667, 0.5251], ["Ga", 0.0, 0.5, 0.4837], ["Ga", 0.1667, 0.8333, 0.4837], ["Ga", 0.0, 0.0, 0.4837], ["Ga", 0.1667, 0.3333, 0.4837], ["Ga", 0.3333, 0.6667, 0.4837], ["Ga", 0.3333, 0.1667, 0.4837], ["Ga", 0.5, 0.5, 0.4837], ["Ga", 0.6667, 0.8333, 0.4837], ["Ga", 0.5, 0.0, 0.4837], ["Ga", 0.6667, 0.3333, 0.4837], ["Ga", 0.8333, 0.6667, 0.4837], ["Ga", 0.8333, 0.1667, 0.4837], ["N", 0.1667, 0.6667, 0.4702], ["N", 0.3333, 1.0, 0.4702], ["N", 0.1667, 0.1667, 0.4702], ["N", 0.3333, 0.5, 0.4702], ["N", 0.5, 0.8333, 0.4702], ["N", 0.5, 0.3333, 0.4702], ["N", 0.6667, 0.6667, 0.4702], ["N", 0.8333, 1.0, 0.4702], ["N", 0.6667, 0.1667, 0.4702], ["N", 0.8333, 0.5, 0.4702], ["N", 0.0, 0.8333, 0.4702], ["N", 1.0, 0.3333, 0.4702], ["Ga", 0.1667, 0.6667, 0.4288], ["Ga", 0.3333, 1.0, 0.4288], ["Ga", 0.1667, 0.1667, 0.4288], ["Ga", 0.3333, 0.5, 0.4288], ["Ga", 0.5, 0.8333, 0.4288], ["Ga", 0.5, 0.3333, 0.4288], ["Ga", 0.6667, 0.6667, 0.4288], ["Ga", 0.8333, 1.0, 0.4288], ["Ga", 0.6667, 0.1667, 0.4288], ["Ga", 0.8333, 0.5, 0.4288], ["Ga", 0.0, 0.8333, 0.4288], ["Ga", 1.0, 0.3333, 0.4288], ["N", 0.0, 0.5, 0.4152], ["N", 0.1667, 0.8333, 0.4152], ["N", 0.0, 0.0, 0.4152], ["N", 0.1667, 0.3333, 0.4152], ["N", 0.3333, 0.6667, 0.4152], ["N", 0.3333, 0.1667, 0.4152], ["N", 0.5, 0.5, 0.4152], ["N", 0.6667, 0.8333, 0.4152], ["N", 0.5, 0.0, 0.4152], ["N", 0.6667, 0.3333, 0.4152], ["N", 0.8333, 0.6667, 0.4152], ["N", 0.8333, 0.1667, 0.4152], ["Ga", 0.0, 0.5, 0.3738], ["Ga", 0.1667, 0.8333, 0.3738], ["Ga", 0.0, 0.0, 0.3738], ["Ga", 0.1667, 0.3333, 0.3738], ["Ga", 0.3333, 0.6667, 0.3738], ["Ga", 0.3333, 0.1667, 0.3738], ["Ga", 0.5, 0.5, 0.3738], ["Ga", 0.6667, 0.8333, 0.3738], ["Ga", 0.5, 0.0, 0.3738], ["Ga", 0.6667, 0.3333, 0.3738], ["Ga", 0.8333, 0.6667, 0.3738], ["Ga", 0.8333, 0.1667, 0.3738], ["N", 0.1667, 0.6667, 0.3603], ["N", 0.3333, 1.0, 0.3603], ["N", 0.1667, 0.1667, 0.3603], ["N", 0.3333, 0.5, 0.3603], ["N", 0.5, 0.8333, 0.3603], ["N", 0.5, 0.3333, 0.3603], ["N", 0.6667, 0.6667, 0.3603], ["N", 0.8333, 1.0, 0.3603], ["N", 0.6667, 0.1667, 0.3603], ["N", 0.8333, 0.5, 0.3603], ["N", 0.0, 0.8333, 0.3603], ["N", 1.0, 0.3333, 0.3603], ["H", 0.3333, 1.0, 0.3387], ["H", 0.1667, 0.1667, 0.3387], ["H", 0.3333, 0.5, 0.3387], ["H", 0.5, 0.8333, 0.3387], ["H", 0.6667, 0.6667, 0.3387], ["H", 0.6667, 0.1667, 0.3387], ["H", 0.8333, 0.5, 0.3387], ["H", 0.0, 0.8333, 0.3387], ["H", 1.0, 0.3333, 0.3387], ["Ga", 0.9999, 0.5002, 0.9993], ["Ga", 0.1665, 0.8314, 0.0058], ["Ga", 0.9995, 0.0017, 0.9952], ["Ga", 0.1674, 0.3332, 0.9961], ["Ga", 0.3317, 0.6695, 0.0006], ["Ga", 0.3304, 0.1639, 0.998], ["Ga", 0.5004, 0.4996, 0.006], ["Ga", 0.6625, 0.8268, 0.9984], ["Ga", 0.5018, 0.9934, 0.9985], ["Ga", 0.6682, 0.3323, 0.998], ["Ga", 0.8335, 0.6617, 0.9947], ["Ga", 0.8323, 0.1648, 0.0061], ["N", 0.164, 0.6649, 0.0154], ["N", 0.3359, 0.9992, 0.013], ["N", 0.1643, 0.1659, 0.0119], ["N", 0.3318, 0.4991, 0.0131], ["N", 0.5016, 0.8308, 0.0145], ["N", 0.4989, 0.3303, 0.0129], ["N", 0.671, 0.6646, 0.0131], ["N", 0.8316, 0.9956, 0.0124], ["N", 0.6646, 0.1643, 0.0137], ["N", 0.8324, 0.4995, 0.0127], ["N", 0.9979, 0.8334, 0.0113], ["N", 0.0018, 0.3318, 0.0131], ["Ga", 0.1661, 0.6656, 0.0559], ["Ga", 0.3352, 0.0012, 0.0548], ["Ga", 0.1658, 0.1666, 0.0533], ["Ga", 0.3315, 0.4995, 0.0549], ["Ga", 0.5007, 0.8334, 0.0548], ["Ga", 0.5, 0.3315, 0.0548], ["Ga", 0.6692, 0.6678, 0.0547], ["Ga", 0.8333, 0.9978, 0.0545], ["Ga", 0.665, 0.1665, 0.0551], ["Ga", 0.8331, 0.5007, 0.0537], ["Ga", 0.9975, 0.8332, 0.0539], ["Ga", 0.0021, 0.3347, 0.0548], ["N", 0.0, 0.5, 0.0685], ["N", 0.1667, 0.8333, 0.0685], ["N", 0.0, 0.0, 0.0685], ["N", 0.1667, 0.3333, 0.0685], ["N", 0.3333, 0.6667, 0.0685], ["N", 0.3333, 0.1667, 0.0685], ["N", 0.5, 0.5, 0.0685], ["N", 0.6667, 0.8333, 0.0685], ["N", 0.5, 0.0, 0.0685], ["N", 0.6667, 0.3333, 0.0685], ["N", 0.8333, 0.6667, 0.0685], ["N", 0.8333, 0.1667, 0.0685], ["Ga", 0.0, 0.5, 0.1099], ["Ga", 0.1667, 0.8333, 0.1099], ["Ga", 0.0, 0.0, 0.1099], ["Ga", 0.1667, 0.3333, 0.1099], ["Ga", 0.3333, 0.6667, 0.1099], ["Ga", 0.3333, 0.1667, 0.1099], ["Ga", 0.5, 0.5, 0.1099], ["Ga", 0.6667, 0.8333, 0.1099], ["Ga", 0.5, 0.0, 0.1099], ["Ga", 0.6667, 0.3333, 0.1099], ["Ga", 0.8333, 0.6667, 0.1099], ["Ga", 0.8333, 0.1667, 0.1099], ["N", 0.1667, 0.6667, 0.1234], ["N", 0.3333, 1.0, 0.1234], ["N", 0.1667, 0.1667, 0.1234], ["N", 0.3333, 0.5, 0.1234], ["N", 0.5, 0.8333, 0.1234], ["N", 0.5, 0.3333, 0.1234], ["N", 0.6667, 0.6667, 0.1234], ["N", 0.8333, 1.0, 0.1234], ["N", 0.6667, 0.1667, 0.1234], ["N", 0.8333, 0.5, 0.1234], ["N", 0.0, 0.8333, 0.1234], ["N", 1.0, 0.3333, 0.1234], ["Ga", 0.1667, 0.6667, 0.1648], ["Ga", 0.3333, 1.0, 0.1648], ["Ga", 0.1667, 0.1667, 0.1648], ["Ga", 0.3333, 0.5, 0.1648], ["Ga", 0.5, 0.8333, 0.1648], ["Ga", 0.5, 0.3333, 0.1648], ["Ga", 0.6667, 0.6667, 0.1648], ["Ga", 0.8333, 1.0, 0.1648], ["Ga", 0.6667, 0.1667, 0.1648], ["Ga", 0.8333, 0.5, 0.1648], ["Ga", 0.0, 0.8333, 0.1648], ["Ga", 1.0, 0.3333, 0.1648], ["N", 0.0, 0.5, 0.1784], ["N", 0.1667, 0.8333, 0.1784], ["N", 0.0, 0.0, 0.1784], ["N", 0.1667, 0.3333, 0.1784], ["N", 0.3333, 0.6667, 0.1784], ["N", 0.3333, 0.1667, 0.1784], ["N", 0.5, 0.5, 0.1784], ["N", 0.6667, 0.8333, 0.1784], ["N", 0.5, 0.0, 0.1784], ["N", 0.6667, 0.3333, 0.1784], ["N", 0.8333, 0.6667, 0.1784], ["N", 0.8333, 0.1667, 0.1784], ["Ga", 0.0, 0.5, 0.2198], ["Ga", 0.1667, 0.8333, 0.2198], ["Ga", 0.0, 0.0, 0.2198], ["Ga", 0.1667, 0.3333, 0.2198], ["Ga", 0.3333, 0.6667, 0.2198], ["Ga", 0.3333, 0.1667, 0.2198], ["Ga", 0.5, 0.5, 0.2198], ["Ga", 0.6667, 0.8333, 0.2198], ["Ga", 0.5, 0.0, 0.2198], ["Ga", 0.6667, 0.3333, 0.2198], ["Ga", 0.8333, 0.6667, 0.2198], ["Ga", 0.8333, 0.1667, 0.2198], ["N", 0.1667, 0.6667, 0.2333], ["N", 0.3333, 1.0, 0.2333], ["N", 0.1667, 0.1667, 0.2333], ["N", 0.3333, 0.5, 0.2333], ["N", 0.5, 0.8333, 0.2333], ["N", 0.5, 0.3333, 0.2333], ["N", 0.6667, 0.6667, 0.2333], ["N", 0.8333, 1.0, 0.2333], ["N", 0.6667, 0.1667, 0.2333], ["N", 0.8333, 0.5, 0.2333], ["N", 0.0, 0.8333, 0.2333], ["N", 1.0, 0.3333, 0.2333], ["H", 0.3333, 1.0, 0.2549], ["H", 0.1667, 0.1667, 0.2549], ["H", 0.3333, 0.5, 0.2549], ["H", 0.5, 0.8333, 0.2549], ["H", 0.6667, 0.6667, 0.2549], ["H", 0.6667, 0.1667, 0.2549], ["H", 0.8333, 0.5, 0.2549], ["H", 0.0, 0.8333, 0.2549], ["H", 1.0, 0.3333, 0.2549], ["O", 0.9573, 0.073, 0.7767], ["O", 0.8111, 0.7758, 0.7466], ["Nd", 0.3901, 0.9724, 0.656], ["O", 0.6914, 0.9723, 0.7951], ["Sc", 0.7508, 0.9125, 0.7579], ["O", 0.5253, 0.4755, 0.854], ["O", 0.6672, 0.3171, 0.9603], ["O", 0.0046, 0.006, 0.6988], ["O", 0.9763, 0.7193, 0.7037], ["O", 0.0788, 0.9728, 0.8983], ["O", 0.0953, 0.2295, 0.8863], ["Nd", 0.4691, 0.6967, 0.6611], ["O", 0.6391, 0.8776, 0.9068], ["O", 0.855, 0.117, 0.8546], ["Sc", 0.4927, 0.8043, 0.9381], ["Sc", 0.4528, 0.5373, 0.7749], ["O", 0.7717, 0.0263, 0.7251], ["Sc", 0.1206, 0.0318, 0.7938], ["O", 0.0113, 0.5001, 0.6327], ["Nd", 0.2567, 0.9836, 0.8659], ["O", 0.7929, 0.6235, 0.6342], ["O", 0.383, 0.3546, 0.7982], ["Nd", 0.7273, 0.5837, 0.7163], ["O", 0.7663, 0.5347, 0.8894], ["O", 0.5678, 0.307, 0.7014], ["O", 0.6883, 0.318, 0.6332], ["Nd", 0.4187, 0.8473, 0.7344], ["O", 0.6669, 0.8382, 0.6343], ["O", 0.6287, 0.6279, 0.7985], ["Nd", 0.6316, 0.0283, 0.8754], ["O", 0.5128, 0.8408, 0.8448], ["Nd", 0.5393, 0.0996, 0.7986], ["Sc", 0.5802, 0.4173, 0.8142], ["Nd", 0.0348, 0.1858, 0.7312], ["O", 0.1138, 0.763, 0.8498], ["O", 0.4155, 0.9686, 0.8959], ["Sc", 0.8327, 0.4052, 0.7838], ["Nd", 0.7248, 0.2146, 0.7174], ["O", 0.3149, 0.6871, 0.9637], ["Sc", 0.5792, 0.3461, 0.8769], ["O", 0.8562, 0.4564, 0.687], ["Nd", 0.4811, 0.6553, 0.8729], ["O", 0.6072, 0.3166, 0.7792], ["O", 0.5368, 0.2398, 0.8406], ["Nd", 0.0278, 0.3725, 0.866], ["O", 0.5137, 0.9805, 0.9606], ["O", 0.2891, 0.0169, 0.8094], ["O", 0.0183, 0.5062, 0.962], ["Nd", 0.9883, 0.6745, 0.6576], ["O", 0.1646, 0.8651, 0.6338], ["O", 0.1803, 0.3522, 0.9577], ["O", 0.1845, 0.7908, 0.7443], ["Sc", 0.1553, 0.4427, 0.7876], ["Nd", 0.1815, 0.7707, 0.8014], ["Nd", 0.8808, 0.6836, 0.8534], ["O", 0.9849, 0.0059, 0.9568], ["O", 0.4051, 0.8659, 0.7859], ["Nd", 0.4894, 0.1358, 0.9314], ["O", 0.2275, 0.4234, 0.7498], ["O", 0.2618, 0.4933, 0.8606], ["O", 0.5367, 0.7502, 0.7576], ["Sc", 0.514, 0.7902, 0.8032], ["O", 0.1038, 0.068, 0.8375], ["O", 0.0788, 0.3057, 0.8188], ["Nd", 0.2799, 0.315, 0.8434], ["O", 0.8183, 0.1573, 0.6326], ["Sc", 0.186, 0.5223, 0.9372], ["O", 0.9041, 0.2304, 0.6858], ["Nd", 0.8417, 0.4637, 0.9284], ["O", 0.9992, 0.0348, 0.6352], ["O", 0.2498, 0.2949, 0.6988], ["O", 0.9982, 0.826, 0.7974], ["Sc", 0.3596, 0.4855, 0.7141], ["Nd", 0.179, 0.1177, 0.6669], ["Sc", 0.8655, 0.3344, 0.6545], ["O", 0.8185, 0.8291, 0.8743], ["O", 0.5028, 0.4709, 0.7402], ["Nd", 0.4253, 0.2318, 0.7419], ["O", 0.8343, 0.6596, 0.9562], ["Nd", 0.8241, 0.8274, 0.9265], ["O", 0.7863, 0.2464, 0.8094], ["Sc", 0.876, 0.133, 0.8109], ["O", 0.9056, 0.3269, 0.748], ["O", 0.0509, 0.5425, 0.7838], ["Sc", 0.9737, 0.0326, 0.8689], ["Sc", 0.1061, 0.9048, 0.7224], ["O", 0.182, 0.0748, 0.7505], ["O", 0.3118, 0.6357, 0.7026], ["O", 0.6454, 0.7944, 0.9608], ["Nd", 0.0384, 0.563, 0.7292], ["O", 0.3542, 0.7657, 0.6295], ["O", 0.5414, 0.93, 0.6815], ["Sc", 0.8206, 0.6774, 0.7813], ["O", 0.038, 0.4771, 0.9074], ["O", 0.5219, 0.0849, 0.7452], ["Nd", 0.812, 0.0056, 0.6693], ["O", 0.2582, 0.9827, 0.6917], ["O", 0.3777, 0.1757, 0.6356], ["Nd", 0.182, 0.1748, 0.9262], ["O", 0.8014, 0.5317, 0.8139], ["O", 0.3362, 0.5931, 0.8007], ["O", 0.3773, 0.6251, 0.9159], ["O", 0.4478, 0.4967, 0.6319], ["O", 0.3855, 0.2277, 0.896], ["O", 0.326, 0.1527, 0.9601], ["Nd", 0.5647, 0.4036, 0.6573], ["O", 0.8398, 0.5455, 0.7532], ["O", 0.548, 0.5737, 0.6875], ["O", 0.6765, 0.2518, 0.8998]]}, "definitions": "The barrier for holes is the channel's valence edge less the insulator's, and that for electrons is the insulator's conduction edge less the channel's. By our own rule, the glass's valence edge passes over one filled level for every 20 anions, which in oxides usually puts it 0.2 to 0.7 eV under the highest, and with nitrogen can put it further. Its conduction edge passes over up to as many empty levels that are spread over fewer than ten atoms.", "run_times": ["r²SCAN and HSE06 on the channel's crystal in our DFT code (4 atoms): 11 s on 16 vCPUs (Intel Xeon).", "melt, quench and vibrations of the glass with PET-MAD, 6 runs (100 atoms): 854 to 1,808 s each on 4 vCPUs (AMD EPYC, Intel Xeon).", "r²SCAN relaxation of the glass in our DFT code, 6 runs (100 atoms): 264 to 701 s each on 16 vCPUs (AMD EPYC, Intel Xeon).", "levels of the glass in our DFT code, once with HSE06 and twice with dielectric-dependent PBE0, 6 runs (100 atoms): 231 to 474 s each on 16 vCPUs (AMD EPYC, Intel Xeon).", "melt and quench of the insulator on the channel with PET-MAD, 10 runs (277 atoms): 620 to 1,529 s each on 16 vCPUs (AMD EPYC, Intel Xeon).", "r²SCAN relaxation of the stack in our DFT code, 10 runs (367 atoms): 399 to 919 s each on 16 vCPUs (AMD EPYC, Intel Xeon)."]}